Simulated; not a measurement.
{"formula": "In2CrWO8", "space_group": "Cmmm", "property": "Bader charges", "method": {"name": "r²SCAN+U (U = 1 eV on Cr and 3 eV on W), with Bader's analysis of the density", "program": "our DFT code", "known_error": "In our tests on over 100 crystals, our DFT code's and VASP's mean charges of an element differed by 0.01 e in the median, and by about 0.3 e at most, in perchlorates, where our DFT code's match a calculation with all the electrons."}, "notes": ["Sites are numbered by element in the order of the structure's list, and are given only where an element's atoms differ by 0.05 e or more.", "A Bader charge is not an oxidation state: in a salt it's usually smaller, and in an alloy it also counts how the atoms share the space.", "Our own script averages the atoms' charges, and gives any maximum of the density on a bond between two like atoms of a non-metal or metalloid to those atoms.", "The values leave out spin–orbit coupling.", "The remaining notes are on the crystal's structure and ground state.", "r²SCAN+U can choose the wrong magnetic order, or give one to a crystal that really has none."], "structure": {"cell": {"a": 6.615, "b": 6.87, "c": 6.182}, "sites": [["In", "4k", 0, 0, 0.2457], ["Cr", "2b", 0.5, 0, 0], ["W", "2c", 0.5, 0, 0.5], ["O", "4g", 0.2231, 0, 0], ["O", "4h", 0.2121, 0, 0.5], ["O", "8n", 0, 0.3202, 0.2596]], "relaxed_in": "r²SCAN+U (U = 1 eV on Cr and 3 eV on W)", "starting_structure": "a calculated one from the Alexandria database"}, "values": {"mean_charges_e": {"In": 2.04, "Cr": 2.1, "W": 3.26, "O": -1.18}, "charges_of_unlike_sites_e": {"O1": -1.13, "O2": -1.22, "O3": -1.18}, "mean_basin_volumes_Å3": {"In": 11.2, "Cr": 7.4, "W": 8.6, "O": 12.8}}, "ground_state": {"method": "r²SCAN+U", "program": "our DFT code", "energy_above_hull_meV_per_atom": 73, "magnetic_order": "antiferromagnetic"}, "notes_on_the_results": {"notes": ["The remaining notes are on the crystal's structure and ground state.", "In our tests on oxides of tetravalent or pentavalent Cr, so narrow a gap in r²SCAN with a U was typically a quarter of HSE06's. So it may be several times too narrow, though the only one that we could set against measurement was too wide."]}, "run_times": {"this_property": ["Our DFT code, r²SCAN+U single point with Bader charges (24 atoms, 128 k-points, spin-polarised): 31 s on 16 vCPUs (AMD EPYC)."]}}